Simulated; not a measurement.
{"formula": "BaB2Se6", "space_group": "Cmce", "property": "point defect", "of": {"defect": "Se vacancy", "site": ["Se", "16g", 0.208, 0.1853, 0.5921]}, "method": {"name": "DD-RSH-CAM supercell at one k-point, with the atoms held where r²SCAN left them after a search in PBEsol, and corrected for its size", "program": "VASP 6.6.1, with our DFT code for the band gap and the permittivities, and pydefect 0.10.1 for the correction", "known_error": "Seven anion vacancies' levels were 0.2 eV from measured ones on average."}, "notes": ["The remaining notes are on the crystal's structure and ground state.", "The gap in r²SCAN is typically 20 to 30% too narrow, by our tests."], "caution": "Some of these results are doubtful; see the notes after them.", "structure": {"cell": {"a": 11.398, "b": 7.715, "c": 10.515}, "sites": [["Ba", "4a", 0, 0, 0], ["B", "8d", 0.3867, 0, 0], ["Se", "8f", 0, 0.0993, 0.3634], ["Se", "16g", 0.208, 0.1853, 0.5921]], "relaxed_in": "r²SCAN", "starting_structure": "a measured one from the Crystallography Open Database"}, "values": {"host_band_gap_eV": 3.21, "stable_charges": null, "transition_levels": [{"charges": "+2/+1", "above_valence_band_eV": 0.37, "below_conduction_band_eV": 2.84}, {"charges": "+1/0", "above_valence_band_eV": 0.59, "below_conduction_band_eV": 2.63}, {"charges": "0/-2", "above_valence_band_eV": null, "below_conduction_band_eV": null}]}, "ground_state": {"method": "r²SCAN", "program": "our DFT code", "energy_above_hull_meV_per_atom": 4, "magnetic_order": "none"}, "notes_on_the_results": {"notes": ["Charges from +2 to −2 were calculated, in a supercell of 54 atoms whose images lie 10.5 Å apart. There, at one mean-value k-point, away from Γ, VASP relaxed 16 defect structures with PBEsol, and then, with r²SCAN, the best at each charge that the defect held. A relaxation stops, often at its first step in the second functional, once it is predicted to gain under 4 meV more in the first or 8 meV in the second, and that gain is counted. One that runs out of steps may have up to 50 meV left. The size correction (after Kumagai and Oba) uses a static permittivity taken as 10.9 to 18.0 by axis. In our DFT code's perturbation theory with r²SCAN a polar vibration is too near zero in frequency to fix the permittivity, and that vibration is taken as real and very soft. Of two sites it is on the one that is lowest at a charge of 0, by 0.04 eV in PBEsol. Its other charges were started only there, and on another site its levels may differ.", "VASP then ran DD-RSH-CAM on five of the defect's structures and on the perfect cell, with the atoms held. Those are the states that were stable in r²SCAN or might become so, and the hybrid hasn't tested any other charge. The valence-band top is the perfect cell's highest level, moved by r²SCAN's step from its k-point to the true top, and the gap of 3.2 eV is DD-RSH-CAM's by our DFT code. DD-RSH-CAM's share of exact exchange falls from 100% at short range to 18% at long range, which is the inverse of the crystal's electronic permittivity, and is half way between at 0.4 Å.", "The study in r²SCAN has these doubts. At a charge of −2, but for the move of the conduction-band bottom to HSE06's, electrons are bound hardly more deeply than in the perfect crystal, if at all, and may lie on the host. So that charge isn't counted. Whether a charge more negative than 0 is stable isn't known, since that turns on an energy that this method can't give. The hybrid ran only on its structures, so a level beside a charge of −2 isn't settled here either.", "As the Fermi level rises through the gap, the defect's charge seems to go from +2 to +1, then 0, then −2. (+2/+1) lies 0.37 eV above the valence-band top and 2.84 eV below the conduction-band bottom. (+1/0) lies 0.59 eV above the valence-band top and 2.63 eV below the conduction-band bottom. (0/−2) isn't settled, and came out 2.27 eV above the valence-band top and 0.94 eV below the conduction-band bottom. It takes more than one electron at once, but there the charge −1 lies 0.06 eV higher, so near that a negative U isn't shown.", "Counting from the valence-band top, the study from r²SCAN's energies, in HSE06's gap of 2.7 eV, has (+1/0) at 0.29 eV; (0/−2) at 1.84 eV. That puts (+1/0) 2.42 eV and (0/−2) 0.87 eV below HSE06's conduction-band bottom. Not all of that study's levels are settled.", "At a charge of 0, its nearest B (at first 2.04 Å away) moves about 0.65 Å outwards, and its nearest Se (at first 2.38 Å away) moves about 0.5 Å inwards. At a charge of +1, with one unpaired electron and 70% of the atoms' spin on one Se, its nearest B (at first 2.04 Å away) moves about 0.6 Å outwards, and its nearest Se (at first 2.38 Å away) moves about 0.2 Å inwards. At a charge of −2, its nearest B (at first 2.04 Å away) moves about 0.65 Å outwards, and its nearest Se (at first 2.38 Å away) moves about 0.4 Å inwards. At a charge of +2, its nearest B (at first 2.04 Å away) moves about 0.55 Å outwards, and its nearest Se (at first 2.38 Å away) moves about 0.55 Å outwards, and two Se have formed a bond of 2.56 Å.", "At a charge of +2, DD-RSH-CAM leaves a force of 0.8 eV/Å, net of any in the perfect cell, on an atom, so that state might gain up to some tenths of an eV by relaxing.", "The charge +1 is stable by only 0.11 eV, which is within this method's error, so it may not be stable at all."]}, "run_times": {"this_property": ["Our DFT code, r²SCAN DFPT permittivity and Born charges with their ground state (18 atoms, 32 k-points, further k-points of its own for the field's response): 66 s on 16 vCPUs (AMD EPYC).", "Our DFT code, RPA@r²SCAN dielectric matrix at one q-point with its ground state (18 atoms, 2 k-points, 1,929 empty bands, 150 eV screening cutoff): 74 s on 16 vCPUs (AMD EPYC).", "Our DFT code, DD-RSH-CAM single point (18 atoms, 24 k-points): 2.3 min on 16 vCPUs (AMD EPYC).", "Our DFT code, DD-RSH-CAM's screened stand-in single point with band energies (18 atoms, 24 k-points, bands at 3 k-points): 4.2 min on 16 vCPUs (AMD EPYC).", "Our DFT code, r²SCAN single point, 2 runs (18 atoms): 11 s (24 k-points) and 25 s (96 k-points) on 4 vCPUs (AMD EPYC).", "Our DFT code, HSE06 single point with band energies (18 atoms, 24 k-points, bands at 3 k-points): 4.5 min on 16 vCPUs (AMD EPYC).", "Our DFT code, r²SCAN single point with band energies (18 atoms, 63 k-points, bands at 4 k-points): 19 s on 4 vCPUs (AMD EPYC).", "Our DFT code, r²SCAN DFPT Γ-point phonons, permittivity and Born charges with their ground state (18 atoms, 32 k-points, further k-points of its own for the field's response): 1.8 min on 16 vCPUs (AMD EPYC).", "Our DFT code, r²SCAN DFPT Γ-point phonons with their ground state (18 atoms, 144 k-points): 2.5 min on 16 vCPUs (AMD EPYC).", "pydefect, finite-size charge corrections, 20 runs: 2 s each on 4 vCPUs (Intel Xeon), summing to 40 s.", "Its runs, timed or not, include those on the perfect crystal, and the semilocal search for the defect's structures."]}}